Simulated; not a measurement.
{"formula": "Li3EuMnN3", "space_group": "R-3", "property": "refractive index and optical absorption", "method": {"name": "r²SCAN by independent particles, moved to HSE06's gap, without excitons, local fields, phonons or spin–orbit coupling", "program": "dft", "known_error": "We have no test on magnets, and in our tests on 54 other crystals with direct gaps over 1.2 eV, it missed the refractive index measured below the gap by 3% on average."}, "notes": ["HSE06 can hold up moments and open a false gap in a compound that is really a metal, as many with one d electron or a mixed valence are.", "The onsets share the error of HSE06's gap. In our tests on three rock-salt chalcogenides of divalent europium, HSE06's gap was 1 to 1.5 eV narrower than the measured one, and we have no test on its other compounds.", "Coordinates of k are in the reciprocal axes of the conventional cell.", "The remaining notes are on the crystal's structure and ground state.", "r²SCAN can make the volume of a compound of divalent Eu 5% too small.", "A non-collinear magnetic order, of which none was calculated, may be lower.", "r²SCAN puts europium's filled 4f states too high, so the real gap may be much wider than r²SCAN's.", "r²SCAN can choose the wrong magnetic order, or give one to a crystal that really has none."], "caution": "Some of these results are doubtful; see the notes after them.", "structure": {"cell": {"a": 5.762, "c": 18.718}, "sites": [["Li", "18f", 0.0261, 0.3924, 0.3693], ["Eu", "6c", 0, 0, 0.1611], ["Mn", "6c", 0, 0, 0.4356], ["N", "18f", 0.0058, 0.3012, 0.5883]], "relaxed_in": "r²SCAN", "starting_structure": "a calculated one from the Open Quantum Materials Database"}, "values": {"refractive_index_at_long_wavelengths": 3.34, "electronic_permittivity": 11.5, "refractive_index_at_589_nm": 1.78, "refractive_index_at_589_nm_by_polarisation": {"across c": 1.46, "along c": 2.43}, "birefringence_at_long_wavelengths": 1.089, "birefringence_at_589_nm": 0.977, "abbe_number": null, "onset_of_direct_absorption_at_1_per_μm_eV": 1.16, "onset_above_band_gap_eV": 0.01, "onset_of_direct_absorption_at_10_per_μm_eV": 1.2, "direct_absorption_at_589_nm_per_μm": 13, "efficiency_of_an_ideal_solar_cell_0.5_μm_thick_by_direct_absorption_percent": 33.2}, "ground_state": {"method": "r²SCAN", "program": "dft", "energy_above_hull_meV_per_atom": 0, "magnetic_order": "ferrimagnetic"}, "notes_on_the_results": {"notes": ["Every transition is moved up by 0.84 eV, which makes the least direct gap 1.16 eV, as in HSE06. That is also its band gap, to within 0.02 eV.", "The transition across r²SCAN's least direct gap, at the zone-boundary point k = (0.5, 0, 0.5), is weak: its Kane energy 2|p|²/m is 0.03 eV, as a mean over polarisations (0.04 across c and 0.00 along c). The first transition at that point whose mean Kane energy is 1 eV or more lies 2.80 eV higher. But absorption is strong just above that gap, so the transition across the least direct gap doesn't describe the edge.", "The polarisations' onsets lie close together: their spread, from where one reaches 1 per μm to where all do, is 0.01 eV.", "Up to 8 eV, the mean ε₂, smoothed by 0.1 eV, has peaks of 21 at 1.4 eV, 5.1 at 2.5 eV, 8.0 at 4.6 eV and 6.3 at 6.8 eV.", "Light of 589 nm lies above the direct gap, so the index there is the real part of a complex one, which we haven't tested and which can change fast with the wavelength. The mean index rises by 0.6502 from 656 to 486 nm, for an Abbe number of 1.2, which doesn't count, since the crystal absorbs at or near those wavelengths.", "The mean indices, the absorption, its onsets and the efficiency are from n and k averaged over the three principal polarisations, whose permittivities are the eigenvalues of the complex tensor. The electronic permittivity is the mean of those eigenvalues in the static limit, and so needn't be the mean index squared. At 589 nm the three polarisations have indices of 1.46, 1.46 and 2.43, and coefficients 4πk/λ of 17, 17 and 4.7 per μm. Where the polarisations differ much, a real film or powder can be far from their mean, depending on its grains' size and orientation.", "Sunlight (AM1.5G) offers 42.2 mA/cm² above the band gap of 1.15 eV, of which a film 500 nm thick on a mirror, with no reflection at its front, absorbs 41.8. With only the radiative loss of a perfect absorber with that gap, a film's efficiency would be 33.2%. That is as uncertain as the absorption near the edge.", "The shift exceeds the gap that it corrects, so the strength of the absorption near the edge is uncertain. Where that absorption is strong, the index is uncertain too, even at long wavelengths. In a magnet one shift for all transitions is crude, and those within an ion's own shell, which colour many such crystals, are missing. Its magnetic order, with its orbitals, has less symmetry than the given structure, and so adds to any difference between polarisations. Domains, or warmth, would average that part out. r²SCAN misplaces the f levels of Eu, so the transitions from or to them are unreliable.", "The remaining notes are on the crystal's structure and ground state.", "In its magnetic order, a distortion shifts atoms by up to 0.03 Å, which is averaged out in the structure that is given."]}, "run_times": {"this_property": ["HSE06 single point with band energies (16 atoms, 50 k-points, bands at 3 k-points, spin-polarised): 78 s on 16 vCPUs (Intel Xeon).", "r²SCAN single point with independent-particle optics (16 atoms, 242 k-points, 121-point k-mesh for the optics, 140 bands, k·p interpolation between the k-points, spin-polarised): 70 s on 16 vCPUs (Intel Xeon).", "r²SCAN single point with independent-particle optics (16 atoms, 242 k-points, 1 k-point for the optics, 53 empty bands, spin-polarised): 60 s on 16 vCPUs (Intel Xeon).", "Together these used 55 vCPU-minutes."]}}